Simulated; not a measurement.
{"formula": "SrCu2GeSe4", "space_group": "Ama2", "property": "infrared spectrum", "method": {"name": "r²SCAN, from the harmonic vibrations at Γ and the Born charges", "program": "dft", "known_error": "In our tests of r²SCAN on 200 measured infrared and Raman lines of 41 crystals, half of the frequencies were within 1.6% and nine in ten within 7%, soft ones worst, but no intensity was compared with a measurement."}, "notes": ["By symmetry, the optical modes are 10A2, seen in Raman spectra alone; and 12A1 + 10B1 + 13B2, seen in both Raman and infrared spectra.", "Only a few kinds of bond are examined in naming a mode's motion, so it may also stretch others.", "The lines are at their harmonic, transverse frequencies. Stability away from Γ wasn't calculated. Intensities are areas, averaged over directions and for a mole of the formula as it's written. A relative one has the largest as 100, and is null where symmetry forbids the line. Brackets give the direction of the field that is absorbed. Only the main shares of the kinetic energy are given.", "The remaining notes are on the crystal's structure and ground state.", "r²SCAN puts Cu's and Ag's filled d levels too high, so such a compound's gap is typically 0.6 to 1.1 eV too narrow, and can close."], "caution": "Some of these results are doubtful; see the notes after them.", "values": {"infrared_active_lines": 35, "strongest_line_cm-1": 258, "its_intensity_km_per_mol": 154, "total_intensity_km_per_mol": 1092, "highest_polar_longitudinal_frequency_cm-1": 284, "lines": [{"frequency_cm-1": 53, "symmetry": "A1 (∥ c)", "relative_intensity": 0, "raman_active": true, "kinetic_energy": "Se 54%, Cu 26%, Ge 20%"}, {"frequency_cm-1": 58, "symmetry": "A2", "relative_intensity": null, "raman_active": true, "kinetic_energy": "Cu 49%, Se 35%, Sr 16%"}, {"frequency_cm-1": 60, "symmetry": "B1 (∥ a)", "relative_intensity": 0, "raman_active": true, "kinetic_energy": "Se 45%, Sr 42%"}, {"frequency_cm-1": 60, "symmetry": "A2", "relative_intensity": null, "raman_active": true, "kinetic_energy": "Sr 51%, Cu 27%, Se 22%"}, {"frequency_cm-1": 63, "symmetry": "B2 (∥ b)", "relative_intensity": 0, "raman_active": true, "kinetic_energy": "Se 58%, Cu 25%"}, {"frequency_cm-1": 66, "symmetry": "A1 (∥ c)", "relative_intensity": 8, "raman_active": true, "kinetic_energy": "Sr 44%, Cu 31%, Se 24%"}, {"frequency_cm-1": 71, "symmetry": "B1 (∥ a)", "relative_intensity": 5, "raman_active": true, "kinetic_energy": "Cu 64%, Se 20%"}, {"frequency_cm-1": 78, "symmetry": "B2 (∥ b)", "relative_intensity": 0, "raman_active": true, "kinetic_energy": "Se 40%, Sr 31%, Cu 24%"}, {"frequency_cm-1": 81, "symmetry": "A2", "relative_intensity": null, "raman_active": true, "kinetic_energy": "Cu 70%, Se 30%"}, {"frequency_cm-1": 82, "symmetry": "A2", "relative_intensity": null, "raman_active": true, "kinetic_energy": "Se 44%, Cu 32%, Sr 20%"}, {"frequency_cm-1": 93, "symmetry": "B2 (∥ b)", "relative_intensity": 1, "raman_active": true, "kinetic_energy": "Cu 39%, Se 31%, Sr 18%"}, {"frequency_cm-1": 94, "symmetry": "B1 (∥ a)", "relative_intensity": 3, "raman_active": true, "kinetic_energy": "Cu 59%, Se 27%"}, {"frequency_cm-1": 98, "symmetry": "B1 (∥ a)", "relative_intensity": 3, "raman_active": true, "kinetic_energy": "Sr 53%, Cu 26%, Se 19%"}, {"frequency_cm-1": 98, "symmetry": "A2", "relative_intensity": null, "raman_active": true, "kinetic_energy": "Se 57%, Ge 32%"}, {"frequency_cm-1": 101, "symmetry": "A1 (∥ c)", "relative_intensity": 6, "raman_active": true, "kinetic_energy": "Cu 50%, Se 33%"}, {"frequency_cm-1": 104, "symmetry": "B2 (∥ b)", "relative_intensity": 16, "raman_active": true, "kinetic_energy": "Se 35%, Sr 28%, Cu 19%"}, {"frequency_cm-1": 109, "symmetry": "A1 (∥ c)", "relative_intensity": 38, "raman_active": true, "kinetic_energy": "Sr 36%, Se 31%, Cu 26%"}, {"frequency_cm-1": 116, "symmetry": "A1 (∥ c)", "relative_intensity": 2, "raman_active": true, "kinetic_energy": "Se 57%, Cu 25%, Ge 17%"}, {"frequency_cm-1": 117, "symmetry": "B1 (∥ a)", "relative_intensity": 39, "raman_active": true, "kinetic_energy": "Sr 43%, Se 32%, Cu 22%"}, {"frequency_cm-1": 119, "symmetry": "B2 (∥ b)", "relative_intensity": 34, "raman_active": true, "kinetic_energy": "Sr 58%, Se 23%, Cu 16%"}, {"frequency_cm-1": 122, "symmetry": "B2 (∥ b)", "relative_intensity": 50, "raman_active": true, "kinetic_energy": "Sr 34%, Se 32%, Cu 27%"}, {"frequency_cm-1": 122, "symmetry": "A1 (∥ c)", "relative_intensity": 0, "raman_active": true, "kinetic_energy": "Se 92%"}, {"frequency_cm-1": 123, "symmetry": "A2", "relative_intensity": null, "raman_active": true, "kinetic_energy": "Se 77%, Cu 22%"}, {"frequency_cm-1": 132, "symmetry": "A2", "relative_intensity": null, "raman_active": true, "kinetic_energy": "Se 61%, Cu 29%", "motion": "stretches Cu–Se"}, {"frequency_cm-1": 133, "symmetry": "B1 (∥ a)", "relative_intensity": 31, "raman_active": true, "kinetic_energy": "Se 46%, Cu 43%", "motion": "stretches Cu–Se"}, {"frequency_cm-1": 137, "symmetry": "B1 (∥ a)", "relative_intensity": 3, "raman_active": true, "kinetic_energy": "Se 71%"}, {"frequency_cm-1": 153, "symmetry": "B2 (∥ b)", "relative_intensity": 24, "raman_active": true, "kinetic_energy": "Cu 49%, Se 42%"}, {"frequency_cm-1": 157, "symmetry": "A2", "relative_intensity": null, "raman_active": true, "kinetic_energy": "Se 70%, Cu 21%", "motion": "stretches Cu–Se"}, {"frequency_cm-1": 157, "symmetry": "B1 (∥ a)", "relative_intensity": 36, "raman_active": true, "kinetic_energy": "Se 74%"}, {"frequency_cm-1": 166, "symmetry": "A1 (∥ c)", "relative_intensity": 3, "raman_active": true, "kinetic_energy": "Se 73%, Cu 25%", "motion": "stretches Cu–Se"}, {"frequency_cm-1": 167, "symmetry": "B2 (∥ b)", "relative_intensity": 6, "raman_active": true, "kinetic_energy": "Se 75%", "motion": "stretches Cu–Se"}, {"frequency_cm-1": 170, "symmetry": "B2 (∥ b)", "relative_intensity": 3, "raman_active": true, "kinetic_energy": "Se 71%, Cu 23%", "motion": "stretches Cu–Se"}, {"frequency_cm-1": 184, "symmetry": "A2", "relative_intensity": null, "raman_active": true, "kinetic_energy": "Se 59%, Cu 40%", "motion": "stretches Cu–Se"}, {"frequency_cm-1": 186, "symmetry": "A1 (∥ c)", "relative_intensity": 18, "raman_active": true, "kinetic_energy": "Se 80%, Cu 19%", "motion": "stretches Cu–Se"}, {"frequency_cm-1": 194, "symmetry": "A1 (∥ c)", "relative_intensity": 0, "raman_active": true, "kinetic_energy": "Cu 55%, Se 37%", "motion": "stretches Cu–Se"}, {"frequency_cm-1": 195, "symmetry": "B2 (∥ b)", "relative_intensity": 0, "raman_active": true, "kinetic_energy": "Se 98%"}, {"frequency_cm-1": 197, "symmetry": "B1 (∥ a)", "relative_intensity": 28, "raman_active": true, "kinetic_energy": "Se 70%, Cu 28%", "motion": "stretches Cu–Se"}, {"frequency_cm-1": 207, "symmetry": "A1 (∥ c)", "relative_intensity": 46, "raman_active": true, "kinetic_energy": "Se 79%, Cu 16%", "motion": "stretches Cu–Se"}, {"frequency_cm-1": 216, "symmetry": "B2 (∥ b)", "relative_intensity": 8, "raman_active": true, "kinetic_energy": "Se 54%, Cu 42%", "motion": "stretches Cu–Se"}, {"frequency_cm-1": 258, "symmetry": "B1 (∥ a)", "relative_intensity": 100, "raman_active": true, "kinetic_energy": "Ge 56%, Se 44%", "motion": "stretches Ge–Se"}, {"frequency_cm-1": 260, "symmetry": "A1 (∥ c)", "relative_intensity": 6, "raman_active": true, "kinetic_energy": "Ge 51%, Se 48%", "motion": "stretches Ge–Se"}, {"frequency_cm-1": 264, "symmetry": "B2 (∥ b)", "relative_intensity": 82, "raman_active": true, "kinetic_energy": "Ge 51%, Se 48%", "motion": "stretches Ge–Se"}, {"frequency_cm-1": 269, "symmetry": "A2", "relative_intensity": null, "raman_active": true, "kinetic_energy": "Ge 55%, Se 45%", "motion": "stretches Ge–Se"}, {"frequency_cm-1": 276, "symmetry": "A1 (∥ c)", "relative_intensity": 94, "raman_active": true, "kinetic_energy": "Ge 59%, Se 41%", "motion": "stretches Ge–Se"}, {"frequency_cm-1": 280, "symmetry": "B2 (∥ b)", "relative_intensity": 11, "raman_active": true, "kinetic_energy": "Ge 62%, Se 38%", "motion": "stretches Ge–Se"}]}, "structure": {"cell": {"a": 10.763, "b": 10.816, "c": 6.57}, "sites": [["Sr", "4a", 0, 0, 0], ["Cu", "8c", 0.1301, 0.2189, 0.4054], ["Ge", "4b", 0.25, 0.3536, 0.903], ["Se", "4b", 0.25, 0.0522, 0.2451], ["Se", "4b", 0.25, 0.3934, 0.2587], ["Se", "8c", 0.0765, 0.2471, 0.7589]], "relaxed_in": "r²SCAN", "starting_structure": "a calculated one from the Materials Project"}, "ground_state": {"method": "r²SCAN", "program": "dft", "energy_above_hull_meV_per_atom": 12, "magnetic_order": "none"}, "notes_on_the_results": {"notes": ["The second strongest line, at 276 cm⁻¹, is 94% as strong as the strongest, so a small error could make them change places.", "The Born charges, as means over directions and each element's atoms, are 2.72 for Sr, 0.82 for Cu, 2.61 for Ge and −1.74 for Se. A line's dipole needn't follow from the mean Born charges, since their principal values run from 0.54 to 1.13 for Cu and from −2.32 to −1.22 for Se."]}, "run_times": {"this_property": ["r²SCAN DFPT Γ-point phonons, permittivity and Born charges with their ground state (16 atoms, 75 k-points, 320-point k-mesh for the density and further k-points of its own for the field's response): 8.2 min on 16 vCPUs (AMD EPYC)."]}}